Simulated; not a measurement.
{"formula": "LiCrGe2O6", "space_group": "P2_1/c", "property": "relaxed structure and ground state", "method": {"name": "vdW-DF3-opt2", "program": "VASP 6.6.1", "in_general": "The crystal is relaxed with density functional theory in VASP, a plane-wave PAW code, using vdW-DF3-opt2, a nonlocal van der Waals functional, with spin. DFT starts from a learned potential's guess (PET-MAD or PET-OMat) where that lies near the starting structure, and from the starting structure too where the guess goes far. A few collinear magnetic orders are tried wherever a moment survives, and the relaxation keeps the starting symmetry unless such an order lowers it. All this is at 0 K, for perfectly ordered crystals, without zero-point energy, spin–orbit coupling or a Hubbard U. VASP gives the energies, forces and stresses, and our own optimiser moves the atoms and the cell, with the stress corrected for the finite cutoff.", "caveats": ["This functional's exchange is a GGA's, which makes a magnetic insulator's gap far too narrow, or closes it. In our test rev-vdW-DF2 gave NiCl₂ 1.0 eV, where HSE06 gave 4.2."]}, "notes": ["This functional's exchange is a GGA's, which makes a magnetic insulator's gap far too narrow, or closes it. In our test rev-vdW-DF2 gave NiCl₂ 1.0 eV, where HSE06 gave 4.2."], "caution": "Some of these results are doubtful; see the notes after them.", "structure": {"cell": {"a": 9.605, "b": 8.717, "c": 5.335, "beta": 103.08}, "sites": [["Li", "4e", 0.2422, 0.0122, 0.4576], ["Cr", "4e", 0.2484, 0.6606, 0.4561], ["Ge", "4e", 0.0549, 0.1578, 0.8294], ["Ge", "4e", 0.4537, 0.1546, 0.2257], ["O", "4e", 0.1138, 0.1825, 0.1689], ["O", "4e", 0.1335, 0.5061, 0.2394], ["O", "4e", 0.1363, 0.667, 0.7371], ["O", "4e", 0.3561, 0.6649, 0.1781], ["O", "4e", 0.3814, 0.204, 0.4949], ["O", "4e", 0.3864, 0.5294, 0.6664]], "relaxed_in": "vdW-DF3-opt2", "starting_structure": "a measured one from the Crystallography Open Database", "before_relaxation": {"space_group": "P2_1/c", "cell": {"a": 9.52, "b": 8.719, "c": 5.341, "beta": 103.15}, "sites": [["Li", "4e", 0.2429, 0.0141, 0.4639], ["Cr", "4e", 0.2487, 0.6599, 0.4614], ["Ge", "4e", 0.0542, 0.1584, 0.8246], ["Ge", "4e", 0.4532, 0.1556, 0.2266], ["O", "4e", 0.1129, 0.1891, 0.1577], ["O", "4e", 0.1308, 0.5072, 0.2447], ["O", "4e", 0.1359, 0.6679, 0.7409], ["O", "4e", 0.3573, 0.6675, 0.1841], ["O", "4e", 0.3824, 0.2094, 0.4903], ["O", "4e", 0.3858, 0.5259, 0.6688]]}}, "values": {"volume_Å3_per_atom": 10.88, "density_g_per_cm3": 4.58, "formation_energy_eV_per_atom": -1.954, "band_gap_eV": 1.78, "least_direct_gap_eV": 1.78, "magnetic_order": "antiferromagnetic", "net_spin_moment_μB_per_formula_unit": 0.0, "largest_atomic_spin_moment_μB": 2.3}, "measured": ["Measured at 295 K: a = 9.520 Å, b = 8.719 Å, c = 5.341 Å and β = 103.15° (Redhammer et al., Acta Crystallographica C, 2008; COD 2016855). The relaxed volume is 0.8% larger. In the measured cell, the relaxed fractional coordinates put every atom within 0.09 Å of its measured place."], "notes_on_the_results": {"notes": ["Relaxed LiCrGe₂O₆: space group P2_1/c, 40 atoms in the primitive cell, 10.88 Å³ per atom, 4.58 g/cm³", "Neighbours: Li has 6 O at 2.02 to 2.33 Å [LiO₆ octahedron, uneven bonds, angles 74 to 114°]. Cr has 6 O at 1.91 to 2.06 Å [CrO₆ octahedron, angles 81 to 99°]. Ge1 and Ge2 have 4 O at 1.73 to 1.79 Å [GeO₄ tetrahedron, angles 100 to 118°]. O1 and O5 have 2 Ge at 1.77 to 1.79 Å (121 to 124° apart) and 1 Li at 2.12 to 2.29 Å. O2 has 1 Ge at 1.73 Å, 1 Cr at 1.95 Å and 1 Li at 2.02 Å. O3 and O4 have 1 Ge at 1.78 to 1.79 Å, 2 Cr at 1.99 to 2.06 Å and 1 Li at 2.08 to 2.09 Å. O6 has 1 Ge at 1.73 Å, 1 Cr at 1.91 Å (Ge–O–Cr 147°) and 1 Li at 2.33 Å. The shortest Li–Ge distance is 2.89 Å, Li–Cr 3.05 Å, Cr–Cr 3.09 Å, Ge–Ge 3.11 Å and Cr–Ge 3.22 Å.", "Formation energy: −1.954 eV per atom, from bcc Li (space group Im-3m), antiferromagnetic bcc Cr (space group Im-3m), Ge (space group Fd-3m) and O₂ molecules.", "Magnetism: antiferromagnetic, with no net moment. Spins are opposed in all of the Cr–Cr pairs at 3.09 Å. The spins form alternating (1 0 −1) layers, 2.5 Å apart. The moments within atomic spheres, whose radii are about 0.4 of each atom's shortest bond and so grow with it, are Cr ±2.30 μB.", "This is the lowest state found from 13 collinear starts. On the structure relaxed from parallel spins, rougher runs with fewer k-points give the states these energies in meV per Cr, by the share of Cr–Cr pairs that are opposed: half at 3.11 Å, none at 5.49 Å and all at 5.62 Å, −5.1; half at 3.11 Å, all at 5.49 Å and all at 5.62 Å, −4.2; this order (all at 3.11 Å, all at 5.49 Å and all at 5.62 Å), −3.2; half at 3.11 Å, all at 5.49 Å and none at 5.62 Å, −3.2; parallel, 0. With each relaxed and with the full k-points, this state lies 5.2 meV per Cr below parallel spins. The order that is lowest in the list has no final run to set against this one, so the pattern of the opposed spins is in doubt. The list leaves out further states, from −2.6 up.", "Band gap (vdW-DF3-opt2): 1.78 eV, direct, at Γ. The valence bands are as high at the zone-boundary point k = (0.5, 0, −0.5), to within 0.01 eV. Here k is in the reciprocal axes of the conventional cell."], "on_the_method": {"caveats": ["The order that is lowest in the list has no final run to set against this one, so the pattern of the opposed spins is in doubt."]}}, "run_times": {"this_calculation": ["VASP, vdW-DF3-opt2 single point, 17 runs: from 2.0 min (40 atoms, 12 k-points, light settings) to 17 min (80 atoms, 6 k-points, spin-polarised, light settings) on 32 vCPUs, summing to 2.6 h.", "The learned potential PET-OMat, finite-difference Hessian to precondition DFT's relaxation, 3 runs (40 atoms): 15 to 31 s each on 4 vCPUs, summing to 66 s.", "VASP, vdW-DF3-opt2 relaxation, 3 runs (40 atoms, spin-polarised): from 14 min (12 k-points, 4 steps) to 27 min (16 k-points, 5 steps) on 32 vCPUs, summing to 57 min.", "VASP, vdW-DF3-opt2 single point with band energies (40 atoms, 54 k-points, bands at 87 k-points, spin-polarised): 54 min on 32 vCPUs (Intel Xeon).", "Together these used 143 vCPU-hours."]}}